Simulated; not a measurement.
{"formula": "La2Au3Ga4Sn", "space_group": "P-4m2", "property": "plasma frequency and Fermi velocity", "method": {"name": "r²SCAN", "program": "The DFT code and BoltzTraP2 26.3.1", "known_error": "In our tests on 28 metals, its plasma frequencies missed the measured ones by 13% in the median and were mostly too high, most of all in the magnets Fe and FeSn, at 1.7 and 2.6 times the measured."}, "notes": ["BoltzTraP2 interpolated the bands from 616 irreducible k-points. The sums over the Fermi surface are at 300 K, without spin–orbit coupling. The plasma frequency is Drude's, unscreened. All electrons are taken to have one mean free path λ, which isn't calculated. Correlations that make electrons heavier are left out."], "structure": {"cell": {"a": 4.432, "c": 10.909}, "sites": [["La", "2g", 0, 0.5, 0.2603], ["Au", "1a", 0, 0, 0], ["Au", "2g", 0, 0.5, 0.6242], ["Ga", "1c", 0.5, 0.5, 0.5], ["Ga", "1d", 0, 0, 0.5], ["Ga", "2g", 0, 0.5, 0.8526], ["Sn", "1b", 0.5, 0.5, 0]], "relaxed_in": "r²SCAN", "starting_structure": "a calculated one from the Alexandria database"}, "values": {"plasma_frequency_eV": 4.58, "rms_fermi_velocity_1e5_m_per_s": 6.87, "resistivity_times_mean_free_path_1e-16_ohm_m2": 17.6, "lowest_plasma_frequency_eV": 2.88, "highest_plasma_frequency_eV": 5.22, "resistivity_times_mean_free_path_along_best_axis_1e-16_ohm_m2": 13.9, "resistivity_times_mean_free_path_along_worst_axis_1e-16_ohm_m2": 37.6}, "ground_state": {"method": "r²SCAN", "program": "dft", "energy_above_hull_meV_per_atom": 15, "magnetic_order": "none"}, "notes_on_the_results": {"notes": ["The plasma frequency is 5.22 eV in the ab plane and 2.88 along c, with a root mean square of 4.58. On their own k-mesh, these sums have 0.36 states per eV and atom at the Fermi level.", "The resistivity times λ is 13.9 × 10⁻¹⁶ Ω m² in the ab plane and 37.6 along c, with a harmonic mean of 17.6."]}, "run_times": {"this_property": ["r²SCAN single point with band energies (10 atoms, 200 k-points, bands at 50 k-points): 36 s on 4 vCPUs (AMD EPYC).", "r²SCAN single point with band energies, 6 runs (10 atoms, 200 k-points): from 15 s (bands at 105 k-points) to 46 s (bands at 616 k-points) on 16 vCPUs (AMD EPYC), summing to 3.0 min.", "BoltzTraP2, band interpolation and Boltzmann transport, 4 runs (10 atoms, 5 bands): from 5 s (50 irreducible k-points) to 8 s (616 irreducible k-points) on 4 vCPUs (AMD EPYC), summing to 25 s.", "Together these used 53 vCPU-minutes."]}}